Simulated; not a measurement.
{"formula": "CaZrSiO5", "space_group": "C2/c", "property": "band gap", "method": {"name": "HSE06, without phonons or spin–orbit coupling, but for the values that name the coupling", "program": "dft"}, "notes": ["Coordinates of k are in the reciprocal axes of the conventional cell."], "values": {"band_gap_eV": 6.27, "gap_type": "indirect, but nearly direct", "valence_top_at": "zone-boundary point k = (0, 1, 0)", "conduction_bottom_at": "Γ", "least_direct_gap_eV": 6.29, "least_direct_gap_at": "Γ", "band_gap_with_spin_orbit_eV": 6.27}, "structure": {"cell": {"a": 6.745, "b": 8.947, "c": 7.383, "beta": 113.17}, "sites": [["Ca", "4e", 0, 0.3353, 0.25], ["Zr", "4a", 0, 0, 0], ["Si", "4e", 0, 0.6792, 0.25], ["O", "4e", 0, 0.0881, 0.25], ["O", "8f", 0.1081, 0.2147, 0.6318], ["O", "8f", 0.1734, 0.4343, 0.9072]], "relaxed_in": "r²SCAN", "starting_structure": "a calculated one from the Alexandria database"}, "ground_state": {"method": "r²SCAN", "program": "dft", "energy_above_hull_meV_per_atom": 21, "band_gap_eV": 5.09, "magnetic_order": "none"}, "notes_on_the_results": {"notes": ["Spin–orbit coupling doesn't change the gap in r²SCAN on this structure, and so is taken not to change HSE06's."], "on_the_method": {"known_error": "In our tests on 19 crystals other than halides to which it gave over 6 eV, HSE06 missed the measured gap, mostly an edge of absorption, by 0.65 eV on average, and was usually too narrow."}}, "run_times": {"this_property": ["HSE06 single point with band energies (16 atoms, 30 k-points, bands at 5 k-points): 15 s on 16 vCPUs (AMD EPYC).", "r²SCAN+SOC single point with band energies (16 atoms, 45 k-points, with a search for the band edges over many further k-points): 19 s on 16 vCPUs (AMD EPYC).", "Together these used 9.1 vCPU-minutes.", "Of these, the runs added for a study of the band edges with spin–orbit coupling (methods run: r²SCAN+SOC) used 5.1 vCPU-minutes.", "A calculation may also rest on runs that weren't added for it."]}}